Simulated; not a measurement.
{"series": "Capture at the levels of Ag_Zn–Mg_Zn in wurtzite ZnO", "what_changes": "the charge", "about": "These values are gathered from the members' own records, and the series may have further members that aren't given here. A pair of members is compared in the methods that have both. The methods disagree on it if two put it in opposite orders, each by more than any stated margin, and it's otherwise too close to tell if one is within that margin. Signs are counted likewise. A percentage is null where the mean size is within the margin. Agreement between methods doesn't show that they're right.", "quantities": [{"quantity": "the level above the valence band, in eV", "methods_and_checks": ["DFT, in supercells of 120 to 224 sites, with the screened hybrid HSE06, r²SCAN with 1/ε∞ of exact exchange (DD-r²SCAN), the middle-range hybrid HISS and plain r²SCAN. Each has its own band edges and its own curves, along the line between the two charges' minima. A small v is a vacancy. HSE06's levels passed their lab check, missing 55 measured ones, mostly in Si, Ge and GaN, by 0.13 eV on average (10% of the gap), while HISS's and r²SCAN's failed it. HSE06's differences within a host missed by 0.14 eV, nearly their own mean size, its only three in oxides were about 0.4 eV too shallow, and no gate oxide or silicon nitride was checked."], "members": [{"member": "(+1/0)", "note": "It's outside the gap in r²SCAN.", "HSE06": 0.28, "r²SCAN": -0.14}, {"member": "(0/-1)", "HSE06": 1.12, "DD-r²SCAN": 1.49, "HISS": 1.48}]}, {"quantity": "the mean of the two charges' relaxation energies, in eV", "methods_and_checks": ["DFT, in supercells of 120 to 224 sites, with the screened hybrid HSE06, r²SCAN with 1/ε∞ of exact exchange (DD-r²SCAN), the middle-range hybrid HISS and plain r²SCAN. Each has its own band edges and its own curves, along the line between the two charges' minima. A small v is a vacancy. These missed their lab check: 20 in HSE06, mostly in GaN, were too large by 0.17 eV on average (53% of their mean), as an offset and not a factor, though changes within a host were good to 28%."], "members": [{"member": "(+1/0)", "note": "r²SCAN's rests on an extended curve.", "HSE06": 0.56, "r²SCAN": 0.28}, {"member": "(0/-1)", "HSE06": 0.75, "DD-r²SCAN": 0.79, "HISS": 0.9}]}, {"quantity": "the classical barrier to capturing an electron, in eV, where the level is in the gap and the curves give one under 2.5", "methods_and_checks": ["DFT, in supercells of 120 to 224 sites, with the screened hybrid HSE06, r²SCAN with 1/ε∞ of exact exchange (DD-r²SCAN), the middle-range hybrid HISS and plain r²SCAN. Each has its own band edges and its own curves, along the line between the two charges' minima. A small v is a vacancy. These missed their lab check: half of 16 in HSE06 were 0.12 to 2.3 eV where the measured activation energy is under 0.09, so a high one doesn't show that the real capture is slow."], "members": [{"member": "(+1/0)", "note": "HSE06's rests on an extended curve."}, {"member": "(0/-1)"}]}, {"quantity": "the classical barrier to capturing a hole, in eV, where the level is in the gap and the curves give one under 2.5", "methods_and_checks": ["DFT, in supercells of 120 to 224 sites, with the screened hybrid HSE06, r²SCAN with 1/ε∞ of exact exchange (DD-r²SCAN), the middle-range hybrid HISS and plain r²SCAN. Each has its own band edges and its own curves, along the line between the two charges' minima. A small v is a vacancy. These missed their lab check: half of 16 in HSE06 were 0.12 to 2.3 eV where the measured activation energy is under 0.09, so a high one doesn't show that the real capture is slow."], "members": [{"member": "(+1/0)", "HSE06": 0.03}, {"member": "(0/-1)", "note": "HSE06's, DD-r²SCAN's and HISS's rest on an extended curve.", "HSE06": 0.08}]}]}